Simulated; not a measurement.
{"formula": "RbSbO2", "space_group": "C2/c", "property": "electric field gradients and quadrupole couplings", "method": {"name": "r²SCAN", "program": "dft", "known_error": "In our tests on 74 crystals, 83 quadrupole couplings of various elements lay typically 10% from the measured ones, and within 25% four times in five, though small ones can be far off."}, "notes": ["The gradients are for atoms at rest. Vzz is the tensor's principal value of largest size. A coupling is the size of eQVzz/h, for the isotope's tabulated quadrupole moment Q (Stone, IAEA, INDC(NDS)-0833, 2021).", "Spin–orbit coupling is left out, which can move the gradients at and beside Sb. In our tests it moved some heavy elements' by next to nothing, and Bi's in Bi₂Se₃ by over half.", "The remaining notes are on the crystal's structure and ground state.", "The gap in r²SCAN is typically 20 to 30% too narrow, by our tests."], "caution": "The crystal's structure or ground state is in some doubt; see the notes after the results.", "values": {"sites": {"Rb": {"Vzz_1e21_V_per_m2": -5.57, "asymmetry": 0.36, "isotope": "87Rb", "quadrupole_coupling_size_MHz": 18.0, "highest_NQR_line_MHz": 9.18}, "Sb": {"Vzz_1e21_V_per_m2": -38.2, "asymmetry": 0.58, "Vzz_axis": "along b", "isotope": "121Sb", "quadrupole_coupling_size_MHz": 502, "highest_NQR_line_MHz": 142}, "O": {"Vzz_1e21_V_per_m2": 7.93, "asymmetry": 0.39, "isotope": "17O", "quadrupole_coupling_size_MHz": 4.91, "highest_NQR_line_MHz": 1.43}}}, "structure": {"cell": {"a": 8, "b": 9.021, "c": 5.596, "beta": 123.32}, "sites": [["Rb", "4e", 0, 0.1415, 0.25], ["Sb", "4e", 0, 0.5892, 0.25], ["O", "8f", 0.1756, 0.4528, 0.21]], "relaxed_in": "r²SCAN", "starting_structure": "a calculated one from the Materials Project"}, "ground_state": {"method": "r²SCAN", "program": "dft", "energy_above_hull_meV_per_atom": 0, "magnetic_order": "none"}, "notes_on_the_results": {"notes": ["By Löwdin's projections, Sb's p orbital along the axis of Vzz holds 0.98 electrons, and the two across it 0.57 each on average. These counts move charge from anions to cations, so they compare only between sites with like neighbours, and to about 0.03 electron. In our tests such counts followed large changes of a gradient, but not always those of about 10%.", "The remaining notes are on the crystal's structure and ground state.", "Learned potentials relaxed some other structures of this formula and put them higher, and DFT didn't calculate them, so one may still be lower."]}, "run_times": {"this_property": ["r²SCAN single point with electric field gradients (8 atoms, 224 k-points): 7 s on 4 vCPUs (AMD EPYC).", "r²SCAN single point (8 atoms, 224 k-points): 16 s on 4 vCPUs (AMD EPYC).", "Together these used 92 vCPU-seconds."]}}